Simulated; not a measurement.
{"formula": "RbSnSeS2", "space_group": "P-1", "property": "Bader charges", "method": {"name": "r²SCAN+rVV10, with Bader's analysis of the density", "program": "our DFT code", "known_error": "In our tests on over 100 crystals, our DFT code's and VASP's mean charges of an element differed by 0.01 e in the median, and by about 0.3 e at most, in perchlorates, where our DFT code's match a calculation with all the electrons."}, "notes": ["A Bader charge is not an oxidation state: in a salt it's usually smaller, and in an alloy it also counts how the atoms share the space.", "Our own script averages the atoms' charges, and gives any maximum of the density on a bond between two like atoms of a non-metal or metalloid to those atoms.", "The values leave out spin–orbit coupling.", "The remaining notes are on the crystal's structure and ground state.", "The gap in r²SCAN+rVV10 is typically 20 to 30% too narrow, by our tests."], "values": {"mean_charges_e": {"Rb": 0.83, "Sn": 1.58, "Se": -0.45, "S": -0.98}, "mean_basin_volumes_Å3": {"Rb": 28.6, "Sn": 17.0, "Se": 33.0, "S": 32.9}}, "structure": {"cell": {"a": 6.761, "b": 6.54, "c": 7.998, "alpha": 92.98, "beta": 115.88, "gamma": 110.58}, "sites": [["Rb", "2i", 0.2376, 0.1778, 0.3685], ["Sn", "2i", 0.2293, 0.5266, 0.9316], ["Se", "2i", 0.1917, 0.6431, 0.6152], ["S", "2i", 0.234, 0.6839, 0.2156], ["S", "2i", 0.321, 0.201, 0.9451]], "relaxed_in": "r²SCAN+rVV10", "starting_structure": "a calculated one from the Open Quantum Materials Database"}, "ground_state": {"method": "r²SCAN+rVV10", "program": "our DFT code", "energy_above_hull_meV_per_atom": 5, "magnetic_order": "none"}, "run_times": {"this_property": ["Our DFT code, r²SCAN+rVV10 single point with Bader charges (10 atoms, 144 k-points): 16 s on 16 vCPUs (Intel Xeon)."]}}